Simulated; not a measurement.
{"formula": "Na2Cu(CO3)(SO4)", "space_group": "P2_1/m", "property": "magnetic ground state among collinear orders", "method": {"name": "r²SCAN+U (U = 3 eV on Cu)", "program": "dft", "known_error": "It can choose the wrong order, or give one to a crystal that really has none, and on three antiferromagnets of divalent Cu in our tests, r²SCAN with a U made the strongest coupling 1.3 to 1.9 times the measured one. Its competing phases and elements may have used any of our builds. Put on one zero, their energies agreed within 0.13 meV per atom in nine of ten, but about one magnetic run in fifty ended in another state."}, "notes": ["The moments are spins alone, and a site's is that within a sphere whose radius is about 0.4 of its atom's shortest bond.", "A label such as O2 counts that element's sites, in the structure's order.", "In our tests on ten oxides and oxychlorides of divalent Cu, the gap in r²SCAN with a U missed measured ones by 0.4 eV on average, and was from 1.0 too narrow to 0.4 too wide."], "caution": "Some of these results are doubtful; see the notes after them.", "structure": {"cell": {"a": 5.011, "b": 7.123, "c": 8.569, "beta": 91.76}, "sites": [["Na", "4f", 0.2423, -0.0024, 0.2724], ["Cu", "2e", 0.7852, 0.25, 0.1415], ["C", "2e", 0.7262, 0.25, 0.4174], ["S", "2e", 0.2826, 0.25, 0.9089], ["O", "2e", 0.1605, 0.25, 0.066], ["O", "2e", 0.5293, 0.25, 0.3137], ["O", "2e", 0.5823, 0.25, 0.9366], ["O", "2e", 0.6937, 0.25, 0.5607], ["O", "2e", 0.9585, 0.25, 0.3537], ["O", "4f", 0.2051, 0.0803, 0.8225]], "relaxed_in": "r²SCAN+U (U = 3 eV on Cu)", "starting_structure": "a calculated one from the Materials Project"}, "values": {"magnetic_order": "ferromagnetic", "kind_of_order_is_decided_in_this_method": false, "net_moment_μB_per_formula_unit": 1.0, "magnetisation_T": 0.076, "site_moments_μB": {"Cu": 0.65, "O2": 0.08, "O5": 0.1}, "list_of_orders": [{"order": "spins opposed in none of the Cu–Cu pairs at 4.85 Å, none at 5.01 Å and all at 7.37 Å", "energy_meV_per_magnetic_atom": 0.0}, {"order": "parallel spins", "energy_meV_per_magnetic_atom": 0}, {"order": "spins opposed in half of the Cu–Cu pairs at 4.85 Å, none at 5.01 Å and half at 7.37 Å", "energy_meV_per_magnetic_atom": 0.0}, {"order": "spins opposed in all of the Cu–Cu pairs at 4.85 Å, none at 5.01 Å and none at 7.37 Å", "energy_meV_per_magnetic_atom": 0.1}]}, "ground_state": {"method": "r²SCAN+U", "program": "dft", "energy_above_hull_meV_per_atom": 35}, "notes_on_the_results": {"notes": ["By their coarse meshes of k-points, the list's energies can be several meV off.", "The lowest orders that were compared lie within 1 meV per magnetic atom of each other, so in this method the crystal would order only below about 10 K, if at all, unless other pairs of spins couple more strongly.", "The magnetic order is undecided, since the lowest states are too close to rank with confidence. One of them has opposed spins and no net moment, and the values are for another.", "This is the lowest state found from 12 collinear starts. The list's distances and energies, per Cu, are from rougher runs with fewer k-points, on the structure relaxed from parallel spins. The list leaves out further states, from +0.1 up.", "The electrons with a U may settle in several states, and this is the lowest that a search found in this cell."]}}